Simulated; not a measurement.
{"formula": "CaLa2S4", "space_group": "I-42d", "property": "band gap under pressure", "method": {"name": "r²SCAN, from cells of slightly less and more volume with the shape and atoms relaxed, at 0 K", "program": "dft", "known_error": "In our tests of r²SCAN on nine mostly stiff crystals without moments, the gap's dE/d ln V was on average 1.0 eV from the measured one and its dE/dP 7 meV per GPa, though a soft crystal's error per GPa can be many times that."}, "notes": ["The remaining notes are on the crystal's structure and ground state.", "The gap in r²SCAN is typically 20 to 30% too narrow, by our tests."], "values": {"gap_slope_with_pressure_meV_per_GPa": -42.0, "gap_slope_with_log_volume_eV": 2.81, "least_direct_gap_slope_with_log_volume_eV": 1.77, "hydrostatic_bulk_modulus_GPa": 67.0}, "structure": {"cell": {"a": 8.686, "c": 8.749}, "sites": [["Ca", "4a", 0, 0, 0], ["La", "8d", 0.3689, 0.25, 0.125], ["S", "16e", 0.0721, 0.181, 0.3041]], "relaxed_in": "r²SCAN", "starting_structure": "a calculated one from the Materials Project"}, "ground_state": {"method": "r²SCAN", "program": "dft", "energy_above_hull_meV_per_atom": 14, "band_gap_eV": 2.54, "magnetic_order": "none"}, "notes_on_the_results": {"notes": ["With 2% less and more volume (steps of 0.02 in ln V), and the shape and atoms relaxed, the pressure changes by +1.41 and −1.27 GPa, which is a bulk modulus of 67.0 GPa. Each 1% of volume changes a by 0.33% and c by 0.34%.", "The r²SCAN gap changes by −57 meV when squeezed and by +56 meV when stretched, so dE/d ln V is 2.81 eV and dE/dP is −42.0 meV per GPa.", "The least direct gap changes by −36 meV when squeezed and by +35 meV when stretched, so its dE/d ln V is 1.77 eV and its dE/dP is −26.4 meV per GPa."]}, "run_times": {"this_property": ["r²SCAN relaxation in a fixed cell, 5 runs (14 atoms, 5×5×5 k-mesh): from 9 s (1 step) to 28 s (3 steps) on 16 vCPUs (AMD EPYC), summing to 86 s.", "r²SCAN single point with band energies, 3 runs (14 atoms, 3×3×3 k-mesh): from 13 s (bands at 13 k-points) to 14 s (bands at 14 k-points) on 4 vCPUs (AMD EPYC), summing to 41 s.", "Together these used 26 vCPU-minutes."]}}